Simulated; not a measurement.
{"formula": "MgIr3B4", "space_group": "Cmcm", "property": "Bader charges", "method": {"name": "r²SCAN, with Bader's analysis of the density", "program": "our DFT code", "known_error": "In our tests on over 100 crystals, our DFT code's and VASP's mean charges of an element differed by 0.01 e in the median, and by about 0.3 e at most, in perchlorates, where our DFT code's match a calculation with all the electrons."}, "notes": ["Sites are numbered by element in the order of the structure's list, and are given only where an element's atoms differ by 0.05 e or more.", "A Bader charge is not an oxidation state: in a salt it's usually smaller, and in an alloy it also counts how the atoms share the space.", "Our own script averages the atoms' charges, and gives any maximum of the density on a bond between two like atoms of a non-metal or metalloid to those atoms.", "Electrons between the atoms, as in an electride, count as an atom's unless the density has a maximum there.", "The values leave out spin–orbit coupling."], "values": {"mean_charges_e": {"Mg": 1.69, "Ir": -0.66, "B": 0.08}, "charges_of_unlike_sites_e": {"Ir1": -0.89, "Ir2": -0.55, "B1": 0.03, "B2": 0.25, "B3": 0.01}, "mean_basin_volumes_Å3": {"Mg": 5.2, "Ir": 17.1, "B": 7.3}}, "structure": {"cell": {"a": 3.122, "b": 11.458, "c": 9.61}, "sites": [["Mg", "4a", 0, 0, 0], ["Ir", "4c", 0, 0.4837, 0.25], ["Ir", "8f", 0, 0.3005, 0.6099], ["B", "4c", 0, 0.1302, 0.25], ["B", "4c", 0, 0.8522, 0.25], ["B", "8f", 0, 0.3416, 0.1057]], "relaxed_in": "r²SCAN", "starting_structure": "a calculated one from the Open Quantum Materials Database"}, "ground_state": {"method": "r²SCAN", "program": "our DFT code", "energy_above_hull_meV_per_atom": 42, "magnetic_order": "none"}, "run_times": {"this_property": ["Our DFT code, r²SCAN single point with Bader charges (16 atoms, 625 k-points): 18 s on 16 vCPUs (AMD EPYC)."]}}